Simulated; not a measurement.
{"formula": "Y2RhAl3", "space_group": "P6_3/mmc", "property": "Bader charges", "method": {"name": "r²SCAN, with Bader's analysis of the density", "program": "our DFT code", "known_error": "In our tests on over 100 crystals, our DFT code's and VASP's mean charges of an element differed by 0.01 e in the median, and by about 0.3 e at most, in perchlorates, where our DFT code's match a calculation with all the electrons."}, "notes": ["A Bader charge is not an oxidation state: in a salt it's usually smaller, and in an alloy it also counts how the atoms share the space.", "Our own script averages the atoms' charges, and gives any maximum of the density on a bond between two like atoms of a non-metal or metalloid to those atoms.", "Electrons between the atoms, as in an electride, count as an atom's unless the density has a maximum there."], "structure": {"cell": {"a": 5.524, "c": 8.719}, "sites": [["Y", "4f", "1/3", "2/3", 0.0562], ["Rh", "2a", 0, 0, 0], ["Al", "6h", 0.8367, 0.6734, 0.25]], "relaxed_in": "r²SCAN", "starting_structure": "a calculated one from the Alexandria database"}, "values": {"mean_charges_e": {"Y": 1.5, "Rh": -3.06, "Al": 0.02}, "mean_basin_volumes_Å3": {"Y": 16.2, "Rh": 31.1, "Al": 17.3}}, "ground_state": {"method": "r²SCAN", "program": "our DFT code", "energy_above_hull_meV_per_atom": 0, "magnetic_order": "none"}, "run_times": {"this_property": ["Our DFT code, r²SCAN single point with Bader charges (12 atoms, 486 k-points): 30 s on 4 vCPUs (AMD EPYC)."]}}